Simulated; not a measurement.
{"formula": "LaY7O12", "space_group": "C2/c", "property": "core-level binding energy in X-ray photoemission", "of": {"line": "La 3d5/2"}, "method": {"name": "HSE06 without the valence electrons' spin–orbit coupling, with a core electron taken out of one atom in a supercell of 40 atoms, and the valence electrons relaxed (ΔSCF)", "program": "dft", "known_error": "In our tests without moments, this calculation in HSE06 put 15 measured lines of elements past Ti too low by 0.4 to 2.8 eV, so only differences between one element's crystals should be set against measurements."}, "notes": ["The hole leaves the supercell charged. The DFT code adds 0.65 eV for its periodic images, with the electrons' permittivity of 3.8 that it gives in r²SCAN.", "Counted from the valence band's top, an energy tells as much of that top as of the atom's charge, and a spectrum that is counted from the Fermi level would lie higher.", "A real line of La is often split, since a hole can change the filling of the f shell or couple to it, and this gives only one energy for it.", "The energies are the calculation's own, with no measured line to set their scale. In the supercell, the DFT code's search for a lower state of the electrons was off. Satellites, vibrations and surfaces are left out.", "The remaining notes are on the crystal's structure and ground state.", "The gap in r²SCAN is typically 20 to 30% too narrow, by our tests."], "structure": {"cell": {"a": 15.083, "b": 10.706, "c": 10.697, "beta": 134.75}, "sites": [["La", "4a", 0, 0, 0], ["Y", "4b", 0, 0.5, 0], ["Y", "4e", 0, 0.2235, 0.25], ["Y", "4e", 0, 0.7151, 0.25], ["Y", "8f", 0.2194, 0.2513, 0.721], ["Y", "8f", 0.2463, 0.4982, 0.5269], ["O", "8f", 0.0967, 0.3718, 0.4577], ["O", "8f", 0.1067, 0.1333, 0.7555], ["O", "8f", 0.1278, 0.3584, 0.0296], ["O", "8f", 0.1333, 0.1453, 0.2381], ["O", "8f", 0.1407, 0.404, 0.7699], ["O", "8f", 0.1463, 0.107, 0.5146]], "relaxed_in": "r²SCAN", "starting_structure": "an ordered model of a disordered alloy, made by putting other elements into a structure from the Materials Project or the Crystallography Open Database and relaxing it with the learned potential PET-OMat"}, "values": {"binding_energy_from_the_valence_band_top_eV": 826.28, "counted_from": "the valence band's top"}, "ground_state": {"method": "r²SCAN", "program": "dft", "energy_above_hull_meV_per_atom": 13, "magnetic_order": "none"}, "notes_on_the_results": {"notes": ["The same calculation in plain r²SCAN gives 828.76 eV. Part of that difference is the core's own, and alike in all of the element's crystals."]}, "run_times": {"this_property": ["HSE06 single point (40 atoms, 2×2×2 k-mesh): 28 s on 16 vCPUs (AMD EPYC).", "r²SCAN DFPT permittivity and Born charges with their ground state (40 atoms, 24 k-points, further k-points of its own for the field's response): 34 s on 16 vCPUs (AMD EPYC).", "pydefect, image-charge correction: 2 s on 4 vCPUs (AMD EPYC).", "HSE06 ΔSCF core-level binding energy from a ground state and a spin-polarised core-hole run (40 atoms, 2×2×2 k-mesh): 18 min on 16 vCPUs (AMD EPYC).", "r²SCAN single point (40 atoms, 2×2×2 k-mesh): 13 s on 4 vCPUs (AMD EPYC).", "r²SCAN ΔSCF core-level binding energy from a ground state and a spin-polarised core-hole run (40 atoms, 2×2×2 k-mesh): 50 s on 16 vCPUs (AMD EPYC).", "Together these used 5.4 vCPU-hours."]}}